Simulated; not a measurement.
{"formula": "KDyS2", "space_group": "R-3m", "property": "Seebeck coefficient against doping and temperature", "of": {"carriers": "electrons"}, "method": {"name": "Boltzmann equation at a constant relaxation time, on r²SCAN's bands with spin–orbit coupling and without rVV10", "program": "VASP 6.6.1 and BoltzTraP2 26.3.1", "known_error": "In our only tests with gaps over 1 eV in r²SCAN, on three oxides and TiCoSb, whose gaps reach 2.2 eV, it fell short of all 14 measured coefficients, typically by a third."}, "notes": ["The bands are VASP's, with its own PAW files, since our DFT code can't give spin–orbit coupling with the PAW files that we made to hold 4f in the core. So their gap without the coupling can differ from the ground state's.", "BoltzTraP2 interpolated the bands from 231 k-points that symmetry leaves distinct, and misses further points near the edges by about 1 meV.", "Each mass is that of one parabolic band with as many electrons and the same conductivity or Seebeck coefficient.", "The values without an axis are for grains of all orientations side by side.", "While one sign of carrier conducts, the coefficient depends on how the relaxation time changes with energy, and not on its length. The second set of values has scattering in proportion to the density of states, which in doped crystals missed measurements by more, nearly always falling short, and sometimes had the wrong sign.", "The highest power factor is sought among the dopings of 10¹⁷ to 10²¹ per cm³ that give the coefficient the carriers' own sign, and leave the Fermi level within 0.5 eV of the gap.", "Doping only moves the Fermi level in the static crystal's bands, which is crude at 10²¹ per cm³. Phonon drag and polarons are left out, and whether the crystal can be so doped or so heated isn't calculated.", "The remaining notes are on the crystal's structure and ground state.", "Dy is calculated as trivalent, with its 4f electrons held in the core, so their moment and levels are left out. Its PAW file is pslibrary's, regenerated with an added f projector that was set by agreement with VASP.", "The gap in r²SCAN+rVV10 is usually too narrow, but the 4f levels that are left out, above all Pr's and Tb's, can really lie inside a wide gap, and make the real one narrower still."], "caution": "The crystal's structure or ground state is in some doubt; see the notes after the results.", "structure": {"cell": {"a": 4.016, "c": 21.791}, "sites": [["K", "3a", 0, 0, 0], ["Dy", "3b", 0, 0, 0.5], ["S", "6c", 0, 0, 0.2347]], "relaxed_in": "r²SCAN+rVV10", "starting_structure": "a measured one from the Crystallography Open Database"}, "values": {"net_doping_per_cm3": [1e+18, 1e+19, 1e+20, 1e+21], "seebeck_coefficient_microvolt_per_K": {"300 K": [-535, -338, -156, -43], "600 K": [-626, -429, -236, -84], "900 K": [-681, -483, -288, -119]}, "seebeck_coefficient_with_scattering_by_density_of_states_microvolt_per_K": {"300 K": [-484, -289, -117, -23], "600 K": [-576, -378, -189, -48], "900 K": [-627, -430, -236, -74]}, "seebeck_coefficient_by_axis_microvolt_per_K": {"a": {"300 K": [-536, -339, -157, -44], "600 K": [-628, -430, -238, -88], "900 K": [-685, -487, -292, -125]}, "c": {"300 K": [-533, -336, -154, -39], "600 K": [-621, -423, -230, -72], "900 K": [-669, -471, -275, -97]}}, "conductivity_over_relaxation_time_1e18_per_ohm_m_s": {"300 K": [0.051, 0.51, 5.0, 46], "600 K": [0.049, 0.49, 4.9, 45], "900 K": [0.047, 0.47, 4.7, 44]}, "conductivity_over_relaxation_time_by_axis_1e18_per_ohm_m_s": {"a": {"300 K": [0.057, 0.57, 5.7, 53], "600 K": [0.056, 0.56, 5.5, 52], "900 K": [0.054, 0.54, 5.4, 51]}, "c": {"300 K": [0.039, 0.39, 3.8, 31], "600 K": [0.036, 0.36, 3.5, 30], "900 K": [0.033, 0.33, 3.3, 28]}}, "fermi_level_above_the_conduction_band_bottom_eV": {"300 K": [-0.1, -0.03, 0.04, 0.25], "600 K": [-0.25, -0.13, 0.0, 0.23], "900 K": [-0.42, -0.24, -0.05, 0.22]}, "conductivity_mass_in_electron_masses": {"300 K": [0.55, 0.55, 0.56, 0.62], "600 K": [0.57, 0.57, 0.58, 0.63], "900 K": [0.6, 0.6, 0.6, 0.65]}, "seebeck_mass_in_electron_masses": {"300 K": [1.4, 1.4, 1.4, 1.4], "600 K": [1.4, 1.4, 1.4, 1.5], "900 K": [1.4, 1.4, 1.4, 1.5]}, "highest_power_factor_over_relaxation_time_1e10_W_per_m_K2_s": {"300 K": 12, "600 K": 34, "900 K": 62}, "doping_at_that_power_factor_per_cm3": {"300 K": 1e+20, "600 K": 4e+20, "900 K": 8e+20}, "seebeck_coefficient_at_that_power_factor_microvolt_per_K": {"300 K": -133, "600 K": -133, "900 K": -133}, "gap_of_these_bands_eV": 2.62}, "ground_state": {"method": "r²SCAN+rVV10", "program": "our DFT code", "energy_above_hull_meV_per_atom": 0, "magnetic_order_without_4f_moments": "none"}, "notes_on_the_results": {"notes": ["The bands have a gap of 2.62 eV, against a gap of 2.68 eV without spin–orbit coupling. The 4f electrons of Dy are held in the core. That leaves out their moments, which would scatter the carriers, and their levels, which may lie in the gap and trap them.", "Within 0.3 eV of their bottom, the conduction bands have minima at the zone-boundary point k = (0, 0.5, 1) (3 valleys). Here k is in the reciprocal axes of the conventional cell. Valleys with a barrier of under 15 meV between them count as one.", "The remaining notes are on the crystal's structure and ground state.", "Learned potentials relaxed some other structures of this formula and put them higher, and DFT didn't calculate them, so one may still be lower."]}, "run_times": {"this_property": ["VASP, r²SCAN single point, 2 runs (4 atoms): 12 s (49 k-points, light settings) and 43 s (242 k-points) on 4 vCPUs.", "VASP, r²SCAN single point with band energies (4 atoms, 108 k-points, bands at 77 k-points): 45 s on 4 vCPUs (Intel Xeon).", "VASP, r²SCAN+SOC single point with band energies, 3 runs (4 atoms, 108 k-points): from 5.5 min (bands at 50 k-points) to 11 min (bands at 133 k-points) on 4 vCPUs (Intel Xeon), summing to 24 min.", "BoltzTraP2, band interpolation and Boltzmann transport (4 atoms, 4 bands, 231 irreducible k-points): 5 s on 4 vCPUs (Intel Xeon).", "BoltzTraP2, band interpolation and search for valleys (4 atoms, 4 bands, 231 irreducible k-points): 4 s on 4 vCPUs (Intel Xeon).", "Together these used 1.7 vCPU-hours."]}}